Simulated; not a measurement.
{"formula": "Ba2LaIn2Sb4", "space_group": "C2/m", "property": "Mössbauer parameters", "of": {"nucleus": "121Sb"}, "method": {"name": "r²SCAN+rVV10", "program": "dft", "known_error": "In our tests its isomer shifts missed 16 measured ones by 0.5 mm/s on average, and its quadrupole couplings missed 83 measured ones of various elements, three of them Sb's, by 10% in the median."}, "notes": ["The parameters are for atoms at rest. Velocities are for the γ ray of 37.13 keV. The coupling is eQVzz, for the ground level's tabulated quadrupole moment Q of −543 mb (Stone, IAEA, INDC(NDS)-0833, 2021). A site's number counts its element's sites in the structure's order.", "The isomer shift is against InSb, from the density at the nucleus by a straight line that is fitted to the measured shifts of 16 sites. In our tests that line put InSb itself at +0.47 mm/s, and not at zero. How well it ranks similar crystals hasn't been tested.", "Spin–orbit coupling is left out, which can move the gradients at and beside In and Sb. In our tests it moved some heavy elements' by next to nothing, and Bi's in Bi₂Se₃ by over half."], "structure": {"cell": {"a": 16.926, "b": 4.784, "c": 8.197, "beta": 109.47}, "sites": [["Ba", "4i", 0.1277, 0, 0.5701], ["La", "2a", 0, 0, 0], ["In", "4i", 0.3293, 0, 0.0058], ["Sb", "4i", 0.2087, 0, 0.2088], ["Sb", "4i", 0.4898, 0, 0.2654]], "relaxed_in": "r²SCAN+rVV10", "starting_structure": "a calculated one from the Alexandria database"}, "values": {"sites": {"Sb1": {"isomer_shift_mm_per_s": 0.11, "quadrupole_coupling_mm_per_s": 8.68, "Vzz_1e21_V_per_m2": -19.8, "asymmetry": 0.35, "Vzz_axis": "at 70° to its shortest bond (to In)"}, "Sb2": {"isomer_shift_mm_per_s": 0.36, "quadrupole_coupling_mm_per_s": -11.82, "Vzz_1e21_V_per_m2": 27.0, "asymmetry": 0.03, "Vzz_axis": "towards a neighbouring In"}}, "mean_isomer_shift_mm_per_s": 0.23}, "ground_state": {"method": "r²SCAN+rVV10", "program": "dft", "energy_above_hull_meV_per_atom": 54, "magnetic_order": "none"}, "notes_on_the_results": {"notes": ["By Löwdin's projections, Sb1's valence shell holds 1.54 s and 3.65 p electrons, of which the p orbital along the axis of Vzz holds 1.34 electrons, and the two across it 1.16 each on average; Sb2's valence shell holds 1.55 s and 3.77 p electrons, of which the p orbital along the axis of Vzz holds 1.08 electrons, and the two across it 1.34 each on average. These counts move charge from anions to cations, so they compare only between sites with like neighbours, and to about 0.03 electron. In our tests such counts followed large changes of a gradient, but not always those of about 10%. In a few test crystals an s electron was worth about −19 mm/s of shift, and a p electron +1."]}, "run_times": {"this_property": ["r²SCAN+rVV10 single point with electric field gradients, 2 runs (9 atoms): 31 s (648 k-points) and 55 s (1,280 k-points) on 16 vCPUs (AMD EPYC).", "r²SCAN+rVV10 single point (9 atoms, 300 k-points): 26 s on 16 vCPUs (AMD EPYC).", "Together these used 30 vCPU-minutes."]}}